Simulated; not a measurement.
{"film": "amorphous In₂O₃", "defect": "one F in place of an O", "series": "F atoms in place of O in amorphous In₂O₃, from site to site", "method": "Plane-wave PAW DFT in our DFT code, at the one k-point (¼, ¼, ¼) and at the film's own fixed lattice. r²SCAN found the structures, with the middle of a smooth cutoff at 330 eV in the searches and then at 540 eV. HSE06, DD-PBE0 and HISS are single points at those structures, at 510 eV. DD-PBE0 has 1/ε∞ = 0.243 of exact exchange, by the film's calculated ε∞, and HISS is a double range-separated hybrid. An even number of electrons was relaxed without spin, and then tested for a lower magnetic state in r²SCAN, but not in the hybrids. \"HSE06, relaxed\" is no single point, but has each structure converged again in HSE06. At each charge DFT relaxed starting structures about the site. Where a first round of those gave a form of the wanted sort, with an even number of electrons, a learned potential proposed more. The lowest form of that sort was taken, which needn't be the lowest in the cell. Where hops were searched, it then settled, step by step, into any lower minimum that it reaches with its charge kept, either over less than 0.2 eV or, if that minimum is no hop away, by a way no higher than its lowest hop. The film wasn't annealed about it. At +1 it's the ion F⁻ at the chosen O's site, or within 2.5 Å of it. At −1, r²SCAN searched for a form that traps two further electrons on metals, of which one lies within 4.2 Å of that site or of the ion. Where there is none, or the level (+1/−1) lies over the conduction edge, it's a shallow donor as far as this search shows, and any such trap is at most metastable. Its starts had the ion at or beside its site, so that form and level are for an ion that has had no time to diffuse away. Parting into a neutral vacancy and a distant ion is often lower, and is estimated apart, where both were calculated. That adds the vacancy's formation energy to that of the added ion that is its cell's lowest in r²SCAN, with no interaction or barrier. Charge 0 wasn't searched, since all three traps of one electron that we tested gave it to the band in a larger cell. A formation energy has the Fermi level at the same method's conduction edge, counts F from ½F₂ and O from ½O₂ at rest, and has Kumagai and Oba's correction for a charge's images. A level (q/q′) is the Fermi level at which those charges' lowest forms tie. Unless they say otherwise, levels are counted from the same method's conduction edge in the perfect cell, with its atoms at rest, so a positive one is in the band. The valence edge is that cell's highest filled level, and a level under it means that the holes would rather be in the band. Two charges' forms may lie at different places, and what is calculated from both then includes the energy of that move. The edges are from a 2×2×2 mesh through Γ. Electrons that spread over more than a quarter of the atoms are the band's, and give no value. Atoms' charges and spins, lengths and harmonic wavenumbers are r²SCAN's, the last with all but the defect's own atoms held. A free energy adds the ideal gases, those atoms' modes and an O₂'s spin states, less the chosen O's three modes for each O of the film that those atoms include or replace, and no other change in the film's vibrations or edges. To see whether the glass itself had relaxed, each of r²SCAN's forms was undone and relaxed, which can miss a gain. A form one hop away wasn't, and may include one. It's the end of a hop that was recorded, and others may end lower. In, Ga and Zn count as bonded to O, F or N within 2.65, 2.35 and 2.5 Å, and to Cl within 0.35 more. Two anions are bonded within 2.1 Å, or 2.3 with Cl. A metal's count of O leaves out an added O₂. Its bond to O is broken or made if it passes that length by 0.15 Å on both sides. Coordinates are in Å from the middle of the defect's anions, or from the O that has most of a lone hole, as are a form's distances to the chosen site and to other forms. The film's change leaves out any atom that is added or taken out, with its bonds.", "film's_making": "The film is modelled by 7 cubic, periodic and stoichiometric cells of 180 atoms, with no surface and no hydrogen of their own. A learned potential cooled each from a melt, at 30 K/ps from 1,900 to 700 K, at no pressure. Most compositions were cooled more slowly, but those like this one then tend to crystallise. 5 more of this film's cells were dropped for beginning to crystallise. r²SCAN relaxed the cells to zero pressure, though a cube keeps a shear stress of about 1 GPa, and aged them: it put a vacancy (neutral, and +2) or a proton at each O, or a hydride beside each metal atom, relaxed, undid that and relaxed again, and kept any form that was over 0.04 eV lower with no O–O or metal–metal bond. A wider search can still find lower ones. A sputtered or ALD film isn't made so, and its structure may differ.", "known_errors": "At 30 sites of ten such defects in three compositions, r²SCAN's search was repeated with up to twice the starts and other random shakes. Of their 55 forms, 51 kept their energy within 0.05 eV. The other four differed by 0.3 to 0.5 eV (20 to 35% of r²SCAN's mean gap), two each way, so a search can miss a lower form. The two that fell were among the five traps beside F or Cl, so the level (+1/−1) may well be too high, there by 0.15 eV. In cells four times as large, relaxed again in r²SCAN at the lower cutoff and with no new search, 55 formation energies moved by 0.13 eV, and 39 levels by 0.12 (root mean squares; both about 9% of that gap). Those of charged added O, of two holes and of two trapped electrons moved by up to 0.5. At the same structures, 16 r²SCAN levels differed in VASP by 0.04 eV, and 47 formation energies by 0.08 (root mean squares; 3 and 6% of that gap). From each method's conduction edge, 27 two-electron levels of added O, and of N, F or Cl in an O's place, lay on average 0.60 eV higher in r²SCAN than in the RPA with G₀W₀'s edge, and 0.42 higher in HSE06 (20 and 14% of G₀W₀'s gap). DD-PBE0's and HISS's differed from the RPA's by 2 and 4% of it (root mean squares).", "lab_check": "No energy or level of this defect in an amorphous film was compared with a measurement, so those and their trends with composition are unchecked. In crystals, the enthalpies of making ZnF₂ and GaF₃ from their metals' oxides and F₂, with O₂ given off, were compared with measured ones, at 298 K and with r²SCAN's harmonic modes. HSE06's were 2.5% off (0.05 eV for each F; a root mean square), within our bar of 0.2 eV, r²SCAN's and DD-PBE0's 3%, and HISS's 6%. In crystalline In₂O₃ and ZnO, r²SCAN's search found no form that traps further electrons. That agrees with measured films of In₂O₃ and (Mg,Zn)O, in which F is a shallow donor, though most of their F gives no carrier. HSE06's gap of amorphous InGaZnO₄ is 21% under measured ones, and DD-PBE0's and HISS's are 8 to 9% over.", "cell": {"atoms": "In72 O108", "side_Å": 13.59, "film's_density_g/cm³": 6.77}, "site": "cell 7, site 91 (In4), an O that was chosen at random, apart from its cell's others", "that_O_in_the_perfect_film": {"its_metals_(and_how_many_O_each_has)": "In at 2.12 Å (6 O), In at 2.12 Å (6 O), In at 2.18 Å (6 O), In at 2.25 Å (5 O)", "Bader_charge_e": -1.29, "electron's_potential_energy_over_the_mean_at_O_eV": -0.42, "atoms_within_3.5_Å_of_it_xyz": "O 0.00 0.00 0.00; In 0.93 -0.37 1.86; In 0.65 1.27 -1.57; In -0.05 -1.99 -0.88; In -2.15 0.12 0.67; O -1.07 0.60 2.47; O -2.24 -1.32 -0.94; O 0.67 -2.45 1.10; O -0.08 -0.78 -2.73; O -1.44 1.76 -2.04; O 0.80 3.05 -0.50; O 1.35 1.72 2.46; O -2.38 -1.53 1.95; O 2.76 0.94 -1.89; O 2.12 -2.43 -1.34"}, "cell's_gap_eV": {"r²SCAN": 1.05, "HSE06": 2.04, "DD-PBE0": 2.67, "HISS": 3.0, "HSE06, relaxed": 2.14}, "calculated_static_permittivity_in_the_correction": 15.9, "charges": [{"charge": "+1", "starting_structures": "26, of which 1 went to another place or bonding", "it_is": "a fluoride ion", "its_anions": [{"atom": "F", "its_metals_(and_how_many_O_each_has)": "In at 2.11 Å (5 O), In at 2.15 Å (5 O), In at 2.27 Å (5 O)", "Bader_charge_e": -0.8}], "from_the_chosen_site_Å": 0.44, "film's_change": {"furthest_move": "In by 1.54 Å", "move_over_0.5_Å": "5 In and 10 O", "bonds_broken": "7 In–O", "bonds_made": "12 In–O"}, "atoms_within_3.5_Å_xyz": "F 0.00 0.00 0.00; In 0.23 1.26 -1.68; In 0.47 -0.53 2.03; In -0.49 -2.06 -0.83; O 0.19 -2.43 1.13; O -0.52 -0.72 -2.55; O -1.60 0.20 2.37; O 0.31 2.96 -0.52; O -2.66 -1.32 -0.68; O 0.84 1.54 2.49; O 2.38 0.85 -1.94; O 1.72 -2.44 -1.23; O -1.96 1.67 -2.05; O 2.61 -0.93 1.89; In -3.31 -0.16 1.11", "its_own_atoms'_wavenumbers_cm⁻¹": [479, 291, 134], "formation_energy_eV": {"r²SCAN": -1.93, "HSE06": -1.5, "DD-PBE0": -1.23, "HISS": -0.93, "HSE06, relaxed": -1.44}, "of_which_the_images'_correction_in_r²SCAN_eV": 0.04, "to_add_for_a_free_energy_eV": {"against": "1 bar of F₂ and 0.2 bar of O₂"}}, {"charge": "−1", "starting_structures": "40, of which 29 shared their charge with a band, or had no bond to hold it", "it_is": "a fluoride ion, with two electrons trapped near it", "its_anions": [{"atom": "F", "its_metals_(and_how_many_O_each_has)": "In at 2.13 Å (4 O), In at 2.41 Å (5 O)", "Bader_charge_e": -0.79}], "trapped_electrons": {"of_the_highest_filled_level": "In with 4 O has 18% (and gains 0.60 e), In with 5 O has 14% (and gains 0.47 e)", "closest_of_those_metals": "In–In at 3.05 Å, against 3.82 in the perfect film"}, "from_the_chosen_site_Å": 2.91, "film's_change": {"furthest_move": "In by 0.58 Å", "move_over_0.5_Å": "1 In", "bonds_broken": "1 In–O"}, "atoms_within_3.5_Å_xyz": "F 0.00 0.00 0.00; In -0.80 -1.96 -0.16; In 0.97 0.04 2.20; O 0.79 -1.93 1.38; O 0.76 2.64 0.42; O -2.33 -1.08 -1.28; O -0.92 0.88 2.60; O 0.20 -0.45 -3.05; O 2.53 0.91 -1.62; In 1.12 2.49 -1.66; O -1.05 2.17 -2.12; O 2.96 -0.42 1.33; In -1.11 2.73 1.44; O -2.79 1.68 0.41; In -1.87 0.33 -2.84", "its_own_atoms'_wavenumbers_cm⁻¹": [368, 231, 143], "trapped_electrons'_Kohn–Sham_level_from_the_conduction_edge_eV": {"r²SCAN": -0.27, "HSE06": -0.77, "DD-PBE0": -1.37, "HISS": -1.29, "HSE06, relaxed": -0.86}, "formation_energy_eV": {"r²SCAN": 1.68, "HSE06": 1.69, "DD-PBE0": 1.41, "HISS": 1.72, "HSE06, relaxed": 1.62}, "of_which_the_images'_correction_in_r²SCAN_eV": 0.08, "to_add_for_a_free_energy_eV": {"against": "1 bar of F₂ and 0.2 bar of O₂", "100 °C": -0.09}}], "between_the_charges'_forms_in_r²SCAN_Å": {"+1 and −1": 3.1}, "levels_from_the_conduction_edge_eV": {"(+1/−1)": {"r²SCAN": 1.81, "HSE06": 1.6, "DD-PBE0": 1.32, "HISS": 1.32, "HSE06, relaxed": 1.53}}, "stablest_of_these_charges_at_the_conduction_edge,_before_any_hop": {"r²SCAN": "+1", "HSE06": "+1", "DD-PBE0": "+1", "HISS": "+1", "HSE06, relaxed": "+1"}, "those_methods_agree_on_it": true, "formation_energy_of_this_site's_bare_vacancy,_before_any_settling_elsewhere,_by_charge_eV": {"+2": {"r²SCAN": 2.83, "HSE06": 2.95, "DD-PBE0": 3.52, "HISS": 4.12, "HSE06, relaxed": 3.02}, "0": {"r²SCAN": 3.76, "HSE06": 3.66, "DD-PBE0": 3.67, "HISS": 4.3, "HSE06, relaxed": 3.63}}, "energy_of_filling_it_from_½F₂,_with_electrons_at_the_conduction_edge_eV": {"from charge 0 to +1": {"r²SCAN": -5.69, "HSE06": -5.16, "DD-PBE0": -4.9, "HISS": -5.23, "HSE06, relaxed": -5.07}, "from charge +2 to +1": {"r²SCAN": -4.75, "HSE06": -4.45, "DD-PBE0": -4.75, "HISS": -5.05, "HSE06, relaxed": -4.46}}, "if_it_parts_into_that_vacancy_and_a_distant_ion": {"added_ions_compared_in_this_cell": 2, "formation_energy_of_the_lowest_at_−1_eV": {"r²SCAN": -3.13, "HSE06": -3.06, "DD-PBE0": -3.34, "HISS": -3.7, "HSE06, relaxed": -3.09}, "its_sum_with_the_neutral_vacancy's_eV": {"r²SCAN": 0.63, "HSE06": 0.6, "DD-PBE0": 0.33, "HISS": 0.6, "HSE06, relaxed": 0.54}, "that_sum_over_the_searched_form_at_−1_eV": {"r²SCAN": -1.05, "HSE06": -1.09, "DD-PBE0": -1.08, "HISS": -1.12, "HSE06, relaxed": -1.08}, "level_(+1/−1)_with_that_sum,_from_the_conduction_edge_eV": {"r²SCAN": 1.28, "HSE06": 1.05, "DD-PBE0": 0.78, "HISS": 0.76, "HSE06, relaxed": 0.99}, "note": "The bare vacancy is shallow in r²SCAN, so the band may take its electrons."}, "notes": ["At charge +1, this is the form into which it settled while its hops were searched, 0.56 eV under the first search's lowest in r²SCAN. ", "At charge −1 the ion lies 2.9 Å from its site, so that form may be better seen as an added ion near a neutral vacancy.", "At charge −1, in r²SCAN, the highest filled level lies over the conduction edge or within 0.3 eV of it, so in a larger cell the band may take its electrons.", "In r²SCAN, HSE06, DD-PBE0, HISS and relaxed HSE06 it's a shallow donor here, unless the ion can leave its site behind, and this form at −1 is at most metastable."], "note_on_the_runs": "A run of rough relaxations has up to four, with the time of all and the steps of the longest.", "run_times": ["rough r²SCAN relaxations of a search, in our DFT code, 29 runs (180 atoms): 95 to 1,713 s each on 4 vCPUs (AMD EPYC, Intel Xeon).", "relaxations with a learned potential, and not DFT (180 atoms): 8 s on one shared H100.", "r²SCAN relaxation and single point, in our DFT code, 4 runs (180 atoms): 227 to 577 s each on 8 vCPUs (AMD EPYC, Intel Xeon).", "single points in HSE06, DD-PBE0, HISS, with the search for lower states, in our DFT code, 3 runs (180 atoms): 43 to 64 s each on one H100.", "HSE06 relaxation and single point, in our DFT code, 4 runs (180 atoms): 21 to 38 s each on one H100.", "r²SCAN force constants by finite differences, in our DFT code, 4 runs (180 atoms): 249 to 631 s each on 8 vCPUs (AMD EPYC, Intel Xeon).", "the molecule F₂ in each method, with its modes, in our DFT code (2 atoms): 136 s on 8 vCPUs (AMD EPYC).", "the molecule O₂ in each method, in our DFT code (2 atoms): 53 s on one H200.", "rough r²SCAN relaxations of a search, in our DFT code (180 atoms): 52 s on 8 vCPUs (AMD EPYC).", "r²SCAN relaxation and single point, in our DFT code (180 atoms): 17 s on one H200.", "single points in HSE06, DD-PBE0, HISS, with the search for lower states, in our DFT code (180 atoms): 46 s on one H200.", "single points in r²SCAN, HSE06, DD-PBE0, HISS, with the search for lower states, in our DFT code (180 atoms): 144 s on one H200.", "single points in HSE06, with the search for lower states, in our DFT code (180 atoms): 45 s on one H200."]}